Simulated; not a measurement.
{"formula": "PbGe4O9", "space_group": "P321", "property": "relaxed structure and formation energy", "method": {"name": "r²SCAN", "program": "dft", "known_error": "On oxides and halides in our tests, it missed measured formation enthalpies by 0.07 eV per atom and volumes by 1% on average. Its competing phases and elements may have used any of our builds. Put on one zero, their energies agreed within 0.13 meV per atom in nine of ten, but about one magnetic run in fifty ended in another state."}, "notes": ["A learned potential took the relaxation's first steps, and DFT finished it. No distortion of lower symmetry was looked for, except any that an order of spins or orbitals brings, so the crystal may be unstable against one.", "The values with spin–orbit coupling rest on a further run, with no atom moved. All the others leave it out. In our tests on four compounds of Pb, formation energies lay 0.12 eV per atom below measured enthalpies on average without the coupling, and 0.03 below with it.", "The hull is built from a list of measured and predicted phases of these elements, in the same method. Most of those were relaxed by a learned potential and then loosely by DFT, which in a few left the potential's cell as it was.", "Without spin–orbit coupling, which lowers free atoms of Tl, Pb, Bi and Po, the cohesive energy is too high.", "A label such as Ge1 counts that element's sites, in the structure's order.", "The formation energy is relative to fcc Pb, diamond Ge and O₂ molecules.", "The gap in r²SCAN is typically 20 to 30% too narrow, by our tests.", "With spin–orbit coupling a gap in r²SCAN is usually too narrow, so it needn't be nearer the real one than the gap without."], "caution": "Some of these results are doubtful; see the notes after them.", "structure": {"cell": {"a": 11.427, "c": 4.765}, "sites": [["Pb", "3e", 0.3263, 0, 0], ["Ge", "1a", 0, 0, 0], ["Ge", "2d", "1/3", "2/3", 0.1113], ["Ge", "3f", 0.8196, 0, 0.5], ["Ge", "6g", 0.1493, 0.6587, 0.6021], ["O", "3f", 0.5124, 0, 0.5], ["O", "6g", 0.0608, 0.1537, 0.2374], ["O", "6g", 0.1084, 0.7837, 0.7065], ["O", "6g", 0.1803, 0.5793, 0.882], ["O", "6g", 0.2501, 0.5115, 0.333]], "relaxed_in": "r²SCAN", "before_relaxation": {"source": "a measured one from the Crystallography Open Database", "space_group": "P321", "cell": {"a": 11.42, "c": 4.753}, "sites": [["Pb", "3e", 0.3269, 0, 0], ["Ge", "1a", 0, 0, 0], ["Ge", "2d", "1/3", "2/3", 0.1117], ["Ge", "3f", 0.8201, 0, 0.5], ["Ge", "6g", 0.1491, 0.659, 0.6021], ["O", "3f", 0.5118, 0, 0.5], ["O", "6g", 0.0615, 0.1548, 0.238], ["O", "6g", 0.1082, 0.7833, 0.705], ["O", "6g", 0.1807, 0.5789, 0.882], ["O", "6g", 0.2489, 0.512, 0.336]]}}, "values": {"formation_energy_eV_per_atom": -1.734, "energy_above_hull_meV_per_atom": 23, "cohesive_energy_eV_per_atom": 4.87, "band_gap_eV": 4.12, "gap_is_direct": false, "least_direct_gap_eV": 4.14, "density_g_per_cm3": 5.93, "volume_Å3_per_atom": 12.83, "magnetic_order": "none", "formation_energy_with_spin_orbit_eV_per_atom": -1.706, "band_gap_with_spin_orbit_eV": 3.74, "least_direct_gap_with_spin_orbit_eV": 3.76, "dimensions_of_bonding": 3, "is_polar": false, "nearest_neighbours_Å": {"Ge–O": 1.74, "Pb–O": 2.64}, "neighbours": {"Pb": "8 O at 2.64 to 3.02 Å [2 more O at 3.19 Å]", "Ge1": "6 O at 1.90 Å [GeO₆ octahedron, angles 85 to 100°]", "Ge2": "6 O (3 at 1.86 and 3 at 1.87 Å) [GeO₆ octahedron, angles 86 to 94°]", "Ge3 and Ge4": "4 O at 1.74 to 1.78 Å [GeO₄ tetrahedron, angles 94 to 126°]", "O1": "2 Ge at 1.76 Å (124° apart)", "O2, O3 and O4": "2 Ge at 1.75 to 1.90 Å (118 to 123° apart) and 1 Pb at 2.64 to 2.85 Å", "O5": "2 Ge at 1.74 and 1.86 Å (119° apart) and 1 Pb at 3.02 Å"}, "shortest_distances_of_other_pairs_Å": {"Ge–Ge": 3.11, "Pb–Ge": 3.73}, "lowest_mixture_of_other_formulas": [{"formula": "GeO2", "space_group": "P4_2/mnm", "share_of_atoms": 0.643, "formation_energy_eV_per_atom": -1.818, "structure_is_from": "the Materials Project"}, {"formula": "PbGeO3", "space_group": "R-3", "share_of_atoms": 0.357, "formation_energy_eV_per_atom": -1.647, "structure_is_from": "the Materials Project"}], "energy_above_that_mixture_meV_per_atom": 23}, "measured": ["Measured at an unlisted temperature: a = 11.420 Å and c = 4.753 Å (Zhurnal Neorganicheskoi Khimii 26, 583, 1981; COD 1539331). The relaxed volume is 0.4% larger. In the measured cell, the relaxed fractional coordinates put every atom within 0.03 Å of its measured place.", "Measured on PbGe4O9 (otjisumeite): density 5.77 g/cm³ (single crystal, calculated from X-ray cell).", "Measured: volume 12.78 Å³/atom (diffraction)."], "notes_on_the_results": {"notes": ["Through its 8 O, Pb shares edges with 3 Ge, and corners with 10 Ge. Through their 6 O, Ge1 and Ge2 each share edges with 3 Pb, and corners with 6 Ge (Ge–O–Ge 118 to 123°). Through its 4 O, Ge3 shares corners with 4 Pb and 4 Ge (Ge–O–Ge 118 to 121°). Through its 4 O, Ge4 shares corners with 3 Pb and 4 Ge (Ge–O–Ge 119 to 124°).", "Another structure of this formula, one from the Materials Project in space group C2, lies 5 meV per atom below the crystal, which counts as a tie, and has nearly the same volume.", "The relaxed crystal is itself among the listed phases, one from the Materials Project, and the Materials Project or the COD lists a sample in its space group.", "No moments survive from a start with parallel spins.", "The band gap is indirect, from a point near k = (0, 0, 0.38) to A. At their nearest, the two edges' k-points lie 0.16 Å⁻¹ apart. The least direct gap lies at a point near k = (0, 0, 0.48). Here k is in the reciprocal axes of the conventional cell.", "Its band edges weren't searched for again with spin–orbit coupling, so its gap with that may be too wide."]}, "run_times": {"relaxation_and_ground_state": ["The learned potential PET-MAD, first guess at the structure, which DFT may not use (42 atoms): 15 s on 4 vCPUs (AMD EPYC).", "r²SCAN single point, 2 runs (42 atoms): 19 s (16 k-points) and 61 s (20 k-points, spin-polarised) on 4 vCPUs.", "r²SCAN relaxation, 2 runs (42 atoms): 41 s (20 k-points, 7 steps) and 2.8 min (96 k-points, 2 steps) on 4 vCPUs.", "r²SCAN single point with band energies, 2 runs (42 atoms, 20 k-points): 18 s (bands at 8 k-points) and 82 s (bands at 44 k-points) on 4 vCPUs (AMD EPYC 9R45).", "r²SCAN single point with band energies (42 atoms, 20 k-points, bands at 23 k-points): 17 s on 16 vCPUs (AMD EPYC).", "r²SCAN+SOC single point with band energies (42 atoms, 16 k-points, bands at 11 k-points): 2.6 min on 4 vCPUs (AMD EPYC 9R45).", "Together these used 42 vCPU-minutes."]}}